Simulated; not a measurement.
{"molecule": "Ru(allyl)2(CO)", "what": "How bis(allyl)(carbonyl)ruthenium ionises, takes up an electron and breaks into ions, in the gas", "formula": "C7H10ORu", "ligands": {"allyl": "allyl", "CO": "carbonyl"}, "about": "Each species is calculated as one molecule in vacuum, in its lowest form found. Molecules are chosen to fill series, and some have never been made.", "series": ["The ions of Ru(CO)X2, in the gas", "The ions of Ru(allyl)ₙ(CO), in the gas", "The ions of Ru(allyl)2(CO)ₙ, in the gas", "Ions by the loss of X from Ru(CO)X2, in the gas", "Ions by the loss of allyl from Ru(allyl)2(CO)ₙ, in the gas", "Ions by the loss of CO from Ru(CO)X2, in the gas", "Ions by the loss of CO from Ru(allyl)ₙ(CO), in the gas"], "method": {"program": "PySCF 2.15.1, with density fitting. Our own code converges most of its orbitals, by direct minimisation, moves the atoms, and does some of its sums in a faster order.", "structures": "Relaxed in ωB97X-D3(BJ) and def2-TZVP (def2-SVP on C and H past 12 atoms), with core potentials beyond Kr, and with diffuse s and p functions for an anion. Differences of its forces gave the harmonic vibrations. Hirshfeld's charges and spins rest on spherical, spin-restricted Hartree–Fock atoms in their ground configurations, with fractional fillings.", "search": "A neutral's shapes, conformers and spins were searched with the learned potential OrbMol-v2, and then with DFT. Each ion was relaxed in its likely spins, first in def2-SVP, from the neutral's structure, from forms that the potential proposed and, with up to 8 atoms, from stretched and bent ones. It's the lowest form that any start reached, even if its bonds changed. Other isomers weren't searched for, and may lie lower.", "energies": "Differences of single points on those structures, with all electrons and scalar relativity (X2C), in x2c-TZVPPall with diffuse s, p and d functions (on H, x2c-TZVPall with a diffuse s). Each electronic state is the lowest found in ωB97X-D3(BJ), and the other methods start from it. Open shells are unrestricted, and so is a singlet where that was found to lower it. The main method is ωB97M-V, whose VV10 term is added after convergence, and B2GP-PLYP is a double hybrid. Each species has the spin that is lowest in ωB97M-V, unless all three other functionals put another lower. PBE0, and r²SCAN more so, tend to spread a hole or an extra electron too widely, which makes such ions too stable. An anion counts only if it holds its electron, in ωB97M-V and at its own structure, since the energy of one that doesn't depends on the basis.", "shared_terms": "Every method's value includes the same spin–orbit shift, from two-component X2C with Boettger's screening, in a split-valence basis, with 30% exact and 70% non-collinear Slater exchange, whose spin part is scaled where a transition metal's spin would otherwise change. In tests that scaling itself lowered a state by up to 0.14 eV (2% of an ionisation energy), and which states had it isn't recorded. The shift can also miss much of a degenerate level's lowering, which matters most in small radicals of heavy metals. Adiabatic values and thresholds are for 0 K, with the same unscaled zero-point energies. Vertical ones have none. An affinity is positive where the anion lies below the neutral.", "neutrals_whose_search_was_refined_in_PBE0-D3(BJ)_in_dft": ["Ru(allyl)2(CO)", "Ru(allyl)(CO)", "allyl", "Ru(allyl)2", "CO"]}, "checks_against_measurements": ["On 24 measured vertical ionisation energies of transition metals' compounds (d⁰ and d¹⁰ halides and oxides, metallocenes and two carbonyls), ωB97M-V is off by a mean of 0.22 eV (2.3%), which passes the limit of 5% that was set beforehand, as do its trends. It had no case like this one, so this counts as unchecked.", "On 23 measured adiabatic ionisation energies of transition metals' compounds (small oxides, carbonyls, Cp compounds and three monofluorides), ωB97M-V is off by a mean of 0.22 eV (2.9%), which passes the limit of 5% that was set beforehand, as do its trends. It had no case like this one, so this counts as unchecked.", "On 36 measured adiabatic electron affinities of transition metals' compounds (mostly oxides and carbonyls, with only two halides), ωB97M-V is off by a mean of 0.20 eV (9.8%), which passes the limit of 12% that was set beforehand, as do its trends. It had no case like this one, so this counts as unchecked.", "On 14 measured vertical detachment energies (two thirds of them of metal halides' closed-shell anions), ωB97M-V is off by a mean of 0.13 eV (2.7%), but that is too few to judge. It gave no value for 1 more. Its mean signed error is -2.0%, and its largest is 0.22 eV. Its differences between related molecules are 17% off, and 5 of the 5 that are clearly not zero have the right sign. The other methods' mean errors are PBE0-D3(BJ) 11.1% on 14, r²SCAN-D4 15.0% on 14, B2GP-PLYP-D3(BJ) 5.4% on 14, CCSD(T) 1.2% on 14.", "On 16 measured thresholds of dissociative ionisation (of halomethanes, three hydrides and three carbonyls), ωB97M-V is off by a mean of 0.25 eV (2.1%), which passes the limit of 3% that was set beforehand, as do its trends. It had no case like this one, so this counts as unchecked.", "Vertical affinities and the other thresholds have no check of their own."], "check_of_the_search": "120 of these molecules, of up to 25 atoms, were drawn at random and calculated again from other starts, with twice the search. Of 63 main-group ones, 59 kept their ionisation energies and adiabatic affinity within 0.05 eV (about 0.5% of an ionisation energy), and in 1 a value changed by over 0.2 eV or only one search found the ion. Of 57 with a transition metal, 54 kept their ionisation energies and adiabatic affinity within 0.05 eV (about 0.5% of an ionisation energy), and in none a value changed by over 0.2 eV or only one search found the ion.", "check_in_a_second_code": "Psi4 1.11 repeated ωB97M-V's single points for 56 small molecules drawn at random, from its own first guess and with no search for the electronic state. Of 99 adiabatic ionisation energies and affinities, 88 agree within 0.02 eV (about 0.2% of an ionisation energy, or 1% of an affinity), and 9 differ by over 0.1 eV. In 8 of those Psi4's total energies are the higher, as they would be if it stopped in a higher state. The median difference is 0.3 meV. ", "doubts": ["Some of these results are doubtful; see the notes after them."], "ionisation": {"vertical_ionisation_energy": {"eV": {"ωB97M-V": 7.81, "PBE0-D3(BJ)": 7.69, "r²SCAN-D4": 7.6, "B2GP-PLYP-D3(BJ)": 7.89}, "agreement": "They agree on its sign, and span 0.29 eV (4% of ωB97M-V's).", "of_which_eV": {"spin–orbit": 0.0}}, "adiabatic_ionisation_energy": {"eV": {"ωB97M-V": 6.76, "PBE0-D3(BJ)": 6.86, "r²SCAN-D4": 7.01, "B2GP-PLYP-D3(BJ)": 7.0}, "agreement": "They agree on its sign, and span 0.25 eV (4% of ωB97M-V's).", "of_which_eV": {"zero-point": 0.06, "spin–orbit": -0.01}}, "the_ion's_relaxation_from_the_neutral's_structure_in_ωB97M-V_eV": -1.11, "the_orbital_that_is_emptied_in_ωB97M-V": {"percent_on": {"C 2p": 77, "Ru 4d": 11, "O 2p": 7}, "rms_radius_Å": 2.2, "without_that_electron_it_is_a": "doublet"}}, "attachment": {"vertical_electron_affinity": {"eV": {"ωB97M-V": 0.35, "PBE0-D3(BJ)": 0.39, "r²SCAN-D4": 0.4, "B2GP-PLYP-D3(BJ)": 0.53}, "agreement": "They agree on its sign, and span 0.18 eV (51% of ωB97M-V's).", "of_which_eV": {"spin–orbit": 0.0}}, "adiabatic_electron_affinity": {"eV": {"ωB97M-V": 0.8, "PBE0-D3(BJ)": 0.8, "r²SCAN-D4": 0.84, "B2GP-PLYP-D3(BJ)": 0.93}, "agreement": "They agree on its sign, and span 0.13 eV (16% of ωB97M-V's).", "of_which_eV": {"zero-point": 0.11, "spin–orbit": 0.0}}, "anion's_vertical_detachment_energy": {"eV": {"ωB97M-V": 1.16, "PBE0-D3(BJ)": 1.2, "r²SCAN-D4": 1.2, "B2GP-PLYP-D3(BJ)": 1.33}, "agreement": "They agree on its sign, and span 0.17 eV (15% of ωB97M-V's).", "of_which_eV": {"spin–orbit": 0.0}}, "the_ion's_relaxation_from_the_neutral's_structure_in_ωB97M-V_eV": -0.33, "the_extra_electron's_orbital_in_the_relaxed_anion_in_ωB97M-V": {"percent_on": {"Ru 4d": 54, "C 2p": 18, "C 2s": 14, "beyond the free atoms' filled and partly filled shells": 10}, "rms_radius_Å": 1.8, "without_that_electron_it_is_a": "singlet"}}, "breaking": {"a_threshold_is": "The least energy that an electron has to bring, for two parts at rest in their lowest forms. An ion can appear later than that, since no barrier or rate of breaking is calculated, and attachment happens only at the molecule's resonances, which aren't calculated either. A negative threshold means that the step gives out energy. To break a bond into neutrals or an ion pair, an electron usually has to excite the molecule first, which can take several eV more than the energy given. Only the breaks that are listed were calculated, and another, such as one within a ligand or the loss of H2 or HX, may need less.", "breaks": [{"parts": [{"species": "Ru(allyl)(CO)", "name": "(allyl)(carbonyl)ruthenium", "spins": {"Ru(allyl)(CO)": "doublet", "Ru(allyl)(CO)⁺": "singlet", "Ru(allyl)(CO)⁻": "singlet"}, "in_ωB97M-V_eV": {"adiabatic ionisation energy": 6.96, "adiabatic electron affinity": 0.83}}, {"species": "allyl", "name": "allyl radical", "spins": {"allyl": "doublet", "allyl⁺": "singlet", "allyl⁻": "singlet"}, "in_ωB97M-V_eV": {"adiabatic ionisation energy": 8.01, "adiabatic electron affinity": 0.49}}], "thresholds": [{"bond dissociation energy at 0 K": "Ru(allyl)2(CO) → Ru(allyl)(CO) + allyl", "eV": {"ωB97M-V": 2.78, "PBE0-D3(BJ)": 2.78, "r²SCAN-D4": 2.83, "B2GP-PLYP-D3(BJ)": 3.12}, "agreement": "They agree on its sign, and span 0.34 eV (12% of ωB97M-V's).", "of_which_eV": {"zero-point": -0.16, "spin–orbit": -0.01}}, {"dissociative ionisation": "e⁻ + Ru(allyl)2(CO) → Ru(allyl)(CO)⁺ + allyl + 2 e⁻", "eV": {"ωB97M-V": 9.75, "PBE0-D3(BJ)": 9.8, "r²SCAN-D4": 9.84, "B2GP-PLYP-D3(BJ)": 10.08}, "agreement": "They agree on its sign, and span 0.33 eV (3% of ωB97M-V's).", "of_which_eV": {"zero-point": -0.11, "spin–orbit": 0.0}, "dissociation_energy_of_Ru(allyl)2(CO)⁺_into_these_in_ωB97M-V_eV": 2.99}, {"dissociative ionisation": "e⁻ + Ru(allyl)2(CO) → Ru(allyl)(CO) + allyl⁺ + 2 e⁻", "eV": {"ωB97M-V": 10.79, "PBE0-D3(BJ)": 10.97, "r²SCAN-D4": 11.14, "B2GP-PLYP-D3(BJ)": 11.09}, "agreement": "They agree on its sign, and span 0.35 eV (3% of ωB97M-V's).", "of_which_eV": {"zero-point": -0.1, "spin–orbit": -0.01}, "dissociation_energy_of_Ru(allyl)2(CO)⁺_into_these_in_ωB97M-V_eV": 4.04}, {"dissociative attachment": "e⁻ + Ru(allyl)2(CO) → Ru(allyl)(CO)⁻ + allyl", "eV": {"ωB97M-V": 1.95, "PBE0-D3(BJ)": 1.84, "r²SCAN-D4": 1.75, "B2GP-PLYP-D3(BJ)": 1.69}, "agreement": "They agree on its sign, and span 0.26 eV (13% of ωB97M-V's).", "of_which_eV": {"zero-point": -0.21, "spin–orbit": 0.0}, "dissociation_energy_of_Ru(allyl)2(CO)⁻_into_these_in_ωB97M-V_eV": 2.75}, {"dissociative attachment": "e⁻ + Ru(allyl)2(CO) → Ru(allyl)(CO) + allyl⁻", "eV": {"ωB97M-V": 2.3, "PBE0-D3(BJ)": 2.38, "r²SCAN-D4": 2.49, "B2GP-PLYP-D3(BJ)": 2.65}, "agreement": "They agree on its sign, and span 0.35 eV (15% of ωB97M-V's).", "of_which_eV": {"zero-point": -0.24, "spin–orbit": -0.01}, "dissociation_energy_of_Ru(allyl)2(CO)⁻_into_these_in_ωB97M-V_eV": 3.09}, {"ion pair": "e⁻ + Ru(allyl)2(CO) → Ru(allyl)(CO)⁺ + allyl⁻ + e⁻", "eV": {"ωB97M-V": 9.26, "PBE0-D3(BJ)": 9.4, "r²SCAN-D4": 9.51, "B2GP-PLYP-D3(BJ)": 9.61}, "agreement": "They agree on its sign, and span 0.35 eV (4% of ωB97M-V's).", "of_which_eV": {"zero-point": -0.19, "spin–orbit": 0.0}}]}, {"parts": [{"species": "Ru(allyl)2", "name": "bis(allyl)ruthenium", "spins": {"Ru(allyl)2": "singlet", "Ru(allyl)2⁺": "doublet", "Ru(allyl)2⁻": "doublet"}, "in_ωB97M-V_eV": {"adiabatic ionisation energy": 6.47, "adiabatic electron affinity": 1.12}}, {"species": "CO", "name": "carbon monoxide", "spins": {"CO": "singlet", "CO⁺": "doublet"}, "in_ωB97M-V_eV": {"adiabatic ionisation energy": 14.21}, "notes": ["No form of CO⁻ was found that holds its electron and lies less than 1 eV above CO, in ωB97X-D3(BJ) and without zero-point energy."]}], "thresholds": [{"bond dissociation energy at 0 K": "Ru(allyl)2(CO) → Ru(allyl)2 + CO", "eV": {"ωB97M-V": 1.7, "PBE0-D3(BJ)": 2.05, "r²SCAN-D4": 2.23, "B2GP-PLYP-D3(BJ)": 2.09}, "agreement": "They agree on its sign, and span 0.53 eV (31% of ωB97M-V's).", "of_which_eV": {"zero-point": -0.12, "spin–orbit": 0.0}}, {"dissociative ionisation": "e⁻ + Ru(allyl)2(CO) → Ru(allyl)2⁺ + CO + 2 e⁻", "eV": {"ωB97M-V": 8.17, "PBE0-D3(BJ)": 8.53, "r²SCAN-D4": 8.75, "B2GP-PLYP-D3(BJ)": 8.7}, "agreement": "They agree on its sign, and span 0.58 eV (7% of ωB97M-V's).", "of_which_eV": {"zero-point": -0.09, "spin–orbit": -0.01}, "dissociation_energy_of_Ru(allyl)2(CO)⁺_into_these_in_ωB97M-V_eV": 1.41}, {"dissociative ionisation": "e⁻ + Ru(allyl)2(CO) → Ru(allyl)2 + CO⁺ + 2 e⁻", "eV": {"ωB97M-V": 15.91, "PBE0-D3(BJ)": 16.03, "r²SCAN-D4": 16.06, "B2GP-PLYP-D3(BJ)": 16.12}, "agreement": "They agree on its sign, and span 0.21 eV (1% of ωB97M-V's).", "of_which_eV": {"zero-point": -0.11, "spin–orbit": 0.0}, "dissociation_energy_of_Ru(allyl)2(CO)⁺_into_these_in_ωB97M-V_eV": 9.15}, {"dissociative attachment": "e⁻ + Ru(allyl)2(CO) → Ru(allyl)2⁻ + CO", "eV": {"ωB97M-V": 0.57, "PBE0-D3(BJ)": 0.95, "r²SCAN-D4": 1.08, "B2GP-PLYP-D3(BJ)": 0.92}, "agreement": "They agree on its sign, and span 0.51 eV (89% of ωB97M-V's).", "of_which_eV": {"zero-point": -0.2, "spin–orbit": -0.01}, "dissociation_energy_of_Ru(allyl)2(CO)⁻_into_these_in_ωB97M-V_eV": 1.37}, {"ion pair": "e⁻ + Ru(allyl)2(CO) → Ru(allyl)2⁻ + CO⁺ + e⁻", "eV": {"ωB97M-V": 14.79, "PBE0-D3(BJ)": 14.92, "r²SCAN-D4": 14.92, "B2GP-PLYP-D3(BJ)": 14.95}, "agreement": "They agree on its sign, and span 0.16 eV (1% of ωB97M-V's).", "of_which_eV": {"zero-point": -0.19, "spin–orbit": -0.01}}]}], "notes": ["In ωB97M-V the lowest dissociative ionisation here is e⁻ + Ru(allyl)2(CO) → Ru(allyl)2⁺ + CO + 2 e⁻, at 8.17 eV. It's the lowest in the other methods too.", "In ωB97M-V the lowest dissociative attachment here is e⁻ + Ru(allyl)2(CO) → Ru(allyl)2⁻ + CO, at 0.57 eV. It's the lowest in the other methods too."]}, "structures": [{"species": "Ru(allyl)2(CO)", "spin": "singlet", "in_ωB97X-D3(BJ)": {"parts": [{"part": "Ru", "count": 1, "Hirshfeld_charge_e": 0.4}, {"part": "allyl", "count": 2, "distances_Å": {"Ru–C": [2.147, 2.166, 2.166]}, "Hirshfeld_charge_e": -0.15}, {"part": "CO", "count": 1, "distances_Å": {"Ru–C": 1.777}, "Hirshfeld_charge_e": -0.1}], "angles_degrees": {"C–Ru–allyl": [99], "allyl–Ru–allyl": [161]}, "zero_point_energy_eV": 4.119, "atoms_Å": "Ru 0.000 0.000 0.000; C 0.554 0.404 2.055; C 1.656 -0.161 1.357; C 2.123 0.404 0.139; H 0.144 -0.117 2.922; H 0.454 1.499 2.090; H 1.967 -1.181 1.612; H 2.892 -0.118 -0.434; H 2.139 1.499 0.034; C -0.520 0.564 -2.025; C -1.661 0.038 -1.359; C -2.089 0.562 -0.109; H -0.146 0.067 -2.923; H -0.342 1.649 -1.996; H -2.043 -0.940 -1.673; H -2.895 0.063 0.433; H -2.027 1.647 0.061; C -0.059 -1.775 -0.059; O -0.097 -2.931 -0.098"}}, {"species": "Ru(allyl)2(CO)⁺", "spin": "doublet", "⟨S²⟩_in_ωB97M-V": 0.76, "spins_relaxed": ["doublet", "quartet"], "starts_relaxed": {"by the learned potential": 34, "by DFT": 4}, "in_ωB97X-D3(BJ)": {"parts": [{"part": "Ru", "count": 1, "Hirshfeld_charge_e": 0.44, "Hirshfeld_spin": 0.98}, {"part": "allyl", "count": 2, "distances_Å": {"Ru–C": [2.183, 2.189, 2.249]}, "Hirshfeld_charge_e": 0.24, "Hirshfeld_spin": 0.01}, {"part": "CO", "count": 1, "distances_Å": {"Ru–C": 1.942}, "Hirshfeld_charge_e": 0.08, "Hirshfeld_spin": 0.0}], "angles_degrees": {"C–Ru–allyl": [111], "allyl–Ru–allyl": [137]}, "zero_point_energy_eV": 4.179, "atoms_Å": "Ru 0.000 0.000 0.000; C 0.494 -1.519 -1.497; C 1.632 -1.270 -0.700; C 1.529 -1.499 0.686; H 0.527 -1.271 -2.561; H -0.194 -2.330 -1.223; H 2.484 -0.716 -1.108; H 0.876 -2.297 1.060; H 2.372 -1.240 1.330; C 0.558 0.482 2.124; C -0.775 0.848 1.856; C -1.011 1.765 0.810; H 0.757 -0.284 2.877; H 1.366 1.207 1.963; H -1.604 0.280 2.293; H -2.042 1.999 0.532; H -0.277 2.555 0.604; C -1.109 0.543 -1.499; O -1.756 0.857 -2.372"}}, {"species": "Ru(allyl)2(CO)⁻", "spin": "doublet", "⟨S²⟩_in_ωB97M-V": 0.75, "starts_relaxed": {"by the learned potential": 30, "by DFT": 3}, "in_ωB97X-D3(BJ)": {"parts": [{"part": "Ru", "count": 1, "Hirshfeld_charge_e": 0.28, "Hirshfeld_spin": 0.7}, {"part": "allyl", "count": 2, "distances_Å": {"Ru–C": [2.121, 2.183, 2.211]}, "Hirshfeld_charge_e": -0.48, "Hirshfeld_spin": 0.1}, {"part": "CO", "count": 1, "distances_Å": {"Ru–C": 1.865}, "Hirshfeld_charge_e": -0.32, "Hirshfeld_spin": 0.09}], "angles_degrees": {"C–Ru–allyl": [105], "allyl–Ru–allyl": [150]}, "zero_point_energy_eV": 4.007, "atoms_Å": "Ru 0.000 0.000 0.000; C 0.898 0.740 1.879; C 1.760 -0.150 1.174; C 2.171 0.172 -0.159; H 0.510 0.440 2.858; H 1.021 1.824 1.745; H 1.968 -1.145 1.585; H 2.773 -0.560 -0.708; H 2.396 1.218 -0.409; C -0.633 0.908 -1.914; C -1.726 0.363 -1.179; C -2.006 0.852 0.138; H -0.365 0.461 -2.877; H -0.408 1.980 -1.824; H -2.238 -0.532 -1.550; H -2.804 0.369 0.712; H -1.890 1.924 0.343; C -0.298 -1.840 0.038; O -0.486 -2.998 0.061"}}], "notes_on_the_results": {"doubts": ["ωB97M-V lies 0.36 eV outside the other functionals' range for e⁻ + Ru(allyl)2(CO) → Ru(allyl)2⁺ + CO + 2 e⁻ (and over 0.3 eV for 2 more thresholds), so the main value is unsure. In smaller compounds of transition metals where it did so, CCSD(T) usually lay towards the others.", "The triplet of Ru(allyl)(CO)⁻ lies too close to its singlet to be sure of its spin.", "The triplet of Ru(allyl)2 lies too close to its singlet to be sure of its spin."]}, "run_times": ["ωB97X-D3(BJ) relaxations of a neutral species, with its vibrations, and its single points in four functionals and with spin–orbit coupling, and its ions at that structure, its Hartree–Fock orbitals and its dipole in small fields, in PySCF, 3 runs (11 to 19 atoms): 1,072 to 1,345 s each on 8 vCPUs (AMD EPYC).", "search over the ions' shapes, conformers and spins, with the learned potential OrbMol-v2, 4 runs (8 to 19 atoms): 38 to 219 s each on 4 vCPUs (AMD EPYC).", "ωB97X-D3(BJ) relaxations of a cation, with its vibrations, and its single points in four functionals and with spin–orbit coupling, in PySCF, 3 runs (11 to 19 atoms): 959 to 2,497 s each on 8 vCPUs (AMD EPYC, Intel Xeon).", "ωB97X-D3(BJ) relaxations of an anion, with its vibrations, and its single points in four functionals and with spin–orbit coupling, in PySCF, 3 runs (11 to 19 atoms): 1,651 to 3,178 s each on 8 vCPUs (AMD EPYC).", "ωB97X-D3(BJ) relaxations of a neutral species, with its vibrations, and its single points in four functionals and with spin–orbit coupling, and its ions at that structure, its Hartree–Fock orbitals and its dipole in small fields, in PySCF, 2 runs (2 to 8 atoms): 21 to 275 s each on 4 vCPUs (AMD EPYC).", "ωB97X-D3(BJ) relaxations of a cation, with its vibrations, and its single points in four functionals and with spin–orbit coupling, in PySCF, 2 runs (2 to 8 atoms): 26 to 130 s each on 4 vCPUs (AMD EPYC).", "ωB97X-D3(BJ) relaxations of an anion, with its vibrations, and its single points in four functionals and with spin–orbit coupling, in PySCF (8 atoms): 205 s on 4 vCPUs (AMD EPYC).", "ωB97X-D3(BJ) relaxations of an anion, in PySCF (2 atoms): 14 s on 4 vCPUs (AMD EPYC)."]}